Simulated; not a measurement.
{"material": "amorphous Ti₆₇Si₃₃ oxide", "family": "optical oxide films and glasses", "design": {"base": "Ti", "second": "Si", "second_percent": 33, "third": null, "third_percent": 0, "fourth": null, "fourth_percent": 0}, "nominal_atomic_percent": {"O": 66.67, "Si": 11.0, "Ti": 22.33}, "method": "One cell of this glass, which learned potentials quenched from the melt and DFT then relaxed. One cell's values scatter about the glass's. Springs kept the hot anions from pairing. So fast a quench leaves more disorder than a real glass has, and the composition may really crystallise or unmix. VASP then calculated the cells in r²SCAN+rVV10 at one k-point, without spin. A cell counts as relaxed if no force is over 0.15 eV/Å. A learned potential proposes how the ions follow a strain or a field, and directions in which it slides are pinned. That can leave one cell's modulus a fifth too high. The moduli are Voigt's averages, an upper bound. Neighbours are counted within 1.32 times the cation's usual distance to its three nearest anions, and their means are over the cations. The mean bond length averages each kind of bond's median. The formation energy is from the elements' crystals and molecules, whose runs had their own cutoff and k-meshes, with no correction. The electrons' responses are plain r²SCAN's. The spectrum is of independent electrons on a finer mesh, with the empty bands raised by HSE06's shift. Tauc's line is fitted where α is 30,000 to 200,000 per cm, and no gap is given where it ends well below the cells' lowest transitions. The index is at 633 nm, from ε∞ in a finite field, with that spectrum's dispersion.", "check_against_measurements": {"summary": "Against measurements on dense films and bulk glasses of oxides and oxynitrides, this method's mean error, and its root-mean-square error in a change, were: density 1% low and 5% (45 cases); Young's modulus 18% low and 21% (29 cases); index 1% high and 3% (34 cases); dielectric constant κ 3% low and 37% (76 cases); Tauc gap 13% low and 23% (31 cases, and 1 with no value). Over amorphous materials of all sorts, they were 1% high and 2% for 50 bond lengths, and 1% high and 13% for 53 coordination numbers. No formation energy or thermal conductivity was compared.", "properties": {"density": {"bar": "met", "least_change_taken_as_resolved": "12%"}, "Young's modulus": {"bar": "missed, with an error in a change of 21% (23% among films), against a bar of 11% and 64% for predicting no change", "least_change_taken_as_resolved": "26%"}, "refractive index": {"bar": "missed, with an error in a change of 4.1% among films, against a bar of 3.5% and 19% for predicting no change", "least_change_taken_as_resolved": "7%"}, "dielectric constant κ": {"bar": "missed, with an error in a change of 37% (45% among films), against a bar of 15% and 90% for predicting no change", "least_change_taken_as_resolved": "57%"}, "Tauc gap": {"bar": "missed, with an error in a change of 23%, against a bar of 9% and 39% for predicting no change", "least_change_taken_as_resolved": "26%"}, "mean bond length": {"bar": "missed, with an error in a change of 2.7% among films, against a bar of 2% and 22% for predicting no change", "least_change_taken_as_resolved": "4%"}, "mean coordination number": {"bar": "missed, with an error in a change of 13% (15% among films), against a bar of 10% and 69% for predicting no change", "least_change_taken_as_resolved": "17%"}}}, "atoms_in_the_cell": {"O": 68, "Si": 11, "Ti": 23}, "density_g_per_cm3": 3.332, "youngs_modulus_gpa": 97.438, "mean_coordination": 5.029, "mean_bond_length_angstrom": 1.844, "formation_energy_ev_per_atom": -3.158, "bulk_modulus_gpa": 73.714, "shear_modulus_gpa": 38.071, "failures": [], "structure_from_the_learned_potential": {"cubic_cell_side_angstrom": 10.722, "positions_angstrom": {"O": [[0.039, 4.67, 9.089], [5.837, 7.149, 1.616], [0.625, 1.683, 8.725], [7.863, 1.966, 4.52], [6.583, 3.802, 2.508], [1.52, 0.385, 2.349], [4.007, 1.112, 9.152], [2.732, 6.68, 4.21], [5.186, 3.034, 4.536], [9.692, 9.019, 5.8], [0.305, 2.66, 2.901], [4.243, 0.084, 0.972], [8.866, 1.306, 1.845], [5.5, 5.262, 10.629], [1.076, 8.352, 6.932], [5.924, 9.509, 2.669], [8.7, 2.201, 7.766], [0.461, 3.267, 0.622], [2.59, 4.574, 9.987], [6.899, 3.213, 9.644], [3.133, 4.282, 5.313], [9.856, 7.35, 8.168], [2.523, 9.798, 10.254], [3.471, 6.858, 0.488], [1.515, 5.224, 2.02], [6.476, 7.789, 7.036], [1.428, 2.26, 5.585], [3.451, 10.714, 4.109], [0.404, 7.892, 0.887], [3.033, 2.937, 2.745], [7.833, 4.883, 5.239], [5.43, 5.516, 6.037], [4.271, 5.099, 2.311], [0.377, 6.582, 5.627], [9.996, 0.406, 4.21], [9.935, 6.249, 3.003], [8.169, 5.103, 8.251], [8.178, 8.12, 2.273], [0.224, 0.353, 6.618], [8.654, 7.327, 10.335], [1.252, 9.487, 4.507], [2.336, 5.829, 7.214], [4.817, 2.913, 0.437], [9.133, 9.781, 0.34], [8.665, 1.319, 9.967], [8.592, 10.008, 8.328], [6.779, 0.293, 0.693], [4.947, 9.384, 8.411], [5.586, 0.047, 5.863], [0.845, 4.627, 4.291], [2.694, 10.484, 7.478], [2.041, 3.3, 7.735], [5.456, 1.314, 2.848], [4.59, 6.78, 8.634], [6.486, 7.409, 4.155], [10.072, 4.136, 6.246], [3.929, 1.805, 6.501], [4.712, 3.968, 8.419], [8.824, 6.789, 5.887], [9.603, 5.385, 0.66], [9.125, 3.924, 3.415], [3.797, 8.043, 6.499], [6.612, 3.265, 6.587], [0.206, 9.848, 9.028], [2.271, 1.721, 0.085], [6.454, 0.954, 8.338], [1.957, 7.552, 9.338], [2.631, 8.815, 2.29]], "Si": [[5.617, 0.094, 1.791], [2.237, 10.023, 3.307], [6.625, 8.052, 2.682], [7.538, 1.928, 8.938], [5.4, 3.814, 9.898], [8.382, 0.442, 0.605], [3.31, 0.525, 10.455], [4.771, 6.086, 1.096], [10.679, 10.151, 5.251], [4.988, 7.98, 7.629], [10.174, 7.626, 6.528]], "Ti": [[4.854, 3.883, 6.507], [1.25, 3.388, 9.673], [7.004, 3.479, 4.259], [2.973, 6.045, 8.971], [2.605, 5.02, 3.481], [9.496, 7.178, 1.415], [9.337, 8.883, 9.437], [9.978, 0.66, 8.157], [1.999, 1.55, 7.113], [1.811, 9.224, 8.413], [1.46, 4.043, 6.041], [2.314, 7.178, 5.912], [4.892, 0.335, 7.679], [9.758, 5.407, 4.707], [4.701, 1.097, 4.81], [6.897, 6.648, 5.709], [1.676, 2.11, 1.846], [4.92, 3.155, 2.244], [9.384, 1.913, 3.438], [9.403, 5.815, 9.373], [2.181, 8.197, 0.641], [10.582, 4.468, 2.086], [8.364, 3.905, 6.924]]}}, "structure_relaxed_by_dft": {"cubic_cell_side_angstrom": 10.757, "positions_angstrom": {"O": [[0.06, 4.695, 9.121], [5.836, 7.159, 1.633], [0.622, 1.699, 8.754], [7.907, 2.004, 4.537], [6.593, 3.828, 2.522], [1.522, 0.406, 2.373], [4.004, 1.109, 9.173], [2.745, 6.689, 4.233], [5.223, 3.025, 4.578], [9.721, 9.056, 5.808], [0.316, 2.691, 2.908], [4.272, 0.075, 0.961], [8.91, 1.326, 1.853], [5.484, 5.283, 10.661], [1.071, 8.379, 6.962], [5.942, 9.532, 2.677], [8.731, 2.21, 7.803], [0.466, 3.273, 0.618], [2.598, 4.585, 10.011], [6.917, 3.235, 9.675], [3.151, 4.266, 5.329], [9.877, 7.377, 8.178], [2.531, 9.825, 10.281], [3.463, 6.882, 0.507], [1.514, 5.222, 2.036], [6.476, 7.781, 7.053], [1.431, 2.258, 5.613], [3.465, 10.746, 4.117], [0.412, 7.907, 0.883], [3.051, 2.929, 2.762], [7.864, 4.89, 5.265], [5.454, 5.507, 6.029], [4.271, 5.095, 2.313], [0.366, 6.633, 5.619], [10.036, 0.439, 4.237], [9.976, 6.256, 3.014], [8.22, 5.117, 8.276], [8.188, 8.122, 2.251], [0.225, 0.347, 6.647], [8.721, 7.352, 10.365], [1.252, 9.537, 4.529], [2.334, 5.853, 7.218], [4.836, 2.924, 0.435], [9.183, 9.832, 0.335], [8.684, 1.336, 10.007], [8.637, 10.05, 8.361], [6.817, 0.292, 0.716], [4.969, 9.42, 8.421], [5.593, 0.05, 5.887], [0.874, 4.652, 4.336], [2.696, 10.524, 7.499], [2.067, 3.306, 7.76], [5.469, 1.32, 2.85], [4.571, 6.809, 8.657], [6.51, 7.42, 4.164], [10.106, 4.152, 6.254], [3.953, 1.814, 6.527], [4.727, 3.976, 8.445], [8.849, 6.808, 5.896], [9.64, 5.406, 0.66], [9.175, 3.947, 3.438], [3.791, 8.069, 6.526], [6.638, 3.274, 6.645], [0.219, 9.879, 9.058], [2.287, 1.72, 0.094], [6.475, 0.965, 8.377], [1.949, 7.571, 9.364], [2.621, 8.86, 2.295]], "Si": [[5.639, 0.086, 1.799], [2.237, 10.066, 3.321], [6.637, 8.068, 2.687], [7.561, 1.946, 8.973], [5.411, 3.833, 9.926], [8.419, 0.454, 0.612], [3.324, 0.519, 10.49], [4.765, 6.102, 1.106], [10.706, 10.2, 5.271], [4.99, 8.006, 7.651], [10.194, 7.662, 6.541]], "Ti": [[4.881, 3.872, 6.532], [1.253, 3.396, 9.71], [7.026, 3.499, 4.267], [2.956, 6.062, 8.989], [2.608, 5.035, 3.512], [9.537, 7.19, 1.424], [9.381, 8.918, 9.478], [10.02, 0.657, 8.19], [2.021, 1.56, 7.141], [1.824, 9.251, 8.438], [1.485, 4.047, 6.063], [2.3, 7.212, 5.927], [4.916, 0.346, 7.707], [9.792, 5.434, 4.733], [4.713, 1.101, 4.824], [6.909, 6.649, 5.721], [1.69, 2.126, 1.848], [4.928, 3.157, 2.238], [9.437, 1.941, 3.445], [9.453, 5.84, 9.393], [2.186, 8.224, 0.647], [10.609, 4.485, 2.084], [8.399, 3.911, 6.95]]}}, "run_times": ["melt and quench on the learned potential PET-MAD-S 1.6 (with VASP's single points, to correct its pressure), 6 runs (99 to 102 atoms): 4,310 to 8,334 s each on 4 vCPUs (AMD EPYC, Intel Xeon).", "r²SCAN+rVV10 relaxation in VASP, 6 runs (99 to 102 atoms): 550 to 2,459 s each on 16 vCPUs (AMD EPYC, Intel Xeon).", "r²SCAN response to a field in VASP, 4 runs (99 to 102 atoms): 1,164 to 1,496 s each on 16 vCPUs (AMD EPYC, Intel Xeon).", "r²SCAN+rVV10 force constants in VASP, 4 runs (99 to 102 atoms): 617 to 1,481 s each on 16 vCPUs (AMD EPYC, Intel Xeon).", "r²SCAN+rVV10 elastic constants in VASP, 6 runs (99 to 102 atoms): 1,098 to 2,110 s each on 16 vCPUs (AMD EPYC, Intel Xeon).", "HSE06 levels in VASP, 4 runs (99 to 102 atoms): 168 to 267 s each on 16 vCPUs (AMD EPYC, Intel Xeon).", "r²SCAN optical spectrum in VASP, 4 runs (99 to 102 atoms): 563 to 985 s each on 16 vCPUs (AMD EPYC, Intel Xeon)."]}